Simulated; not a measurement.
{"formula": "SiO2", "space_group": "C222_1", "property": "electronic permittivity and Born charges", "method": {"name": "HSE06 perturbation theory, with the ions held, on the structure from r²SCAN", "program": "dft", "known_error": "In our tests of HSE06 on 19 crystals without moments, the electronic permittivity was typically 2% from the measured one, and at worst 35% too low."}, "notes": ["The indices and the reflectance, at normal incidence, hold well below the gap and above the vibrations, and the polarisability is by Clausius and Mossotti's relation. A single permittivity is a mean over directions, and the single index and the reflectance follow from the mean electronic permittivity. The principal indices are listed lowest first, and the birefringence is their spread.", "Tensors have x along a and y in the plane of a and b, and a Born tensor is that of the atom at its site's listed position, with a row for each direction of the field. An element's sites are numbered in the structure's order.", "The structure's stability wasn't tested in HSE06.", "The remaining notes are on the crystal's structure and ground state.", "The gap in r²SCAN is typically 20 to 30% too narrow, by our tests."], "caution": "The crystal's structure or ground state is in some doubt; see the notes after the results.", "structure": {"cell": {"a": 4.933, "b": 8.82, "c": 8.209}, "sites": [["Si", "8c", 0.0906, 0.1639, 0.4372], ["O", "4a", 0.809, 0, 0], ["O", "4b", 0, 0.1542, 0.25], ["O", "8c", 0.161, 0.2181, 0.9515]], "relaxed_in": "r²SCAN", "starting_structure": "a calculated one from the Materials Project"}, "values": {"electronic_permittivity": 2.12, "refractive_index": 1.46, "principal_refractive_indices": [1.456, 1.456, 1.458], "birefringence": 0.002, "reflectance_below_the_gap": 0.035, "electronic_polarisability_Å3_per_formula_unit": 2.9, "electronic_permittivity_tensor": [[2.12, 0, 0], [0, 2.12, 0], [0, 0, 2.12]], "born_charges_e": [{"site": "Si", "mean": 3.37, "tensor": [[3.36, 0.24, -0.14], [-0.2, 3.35, 0.01], [0.34, 0.06, 3.4]]}, {"site": "O1", "mean": -1.67, "tensor": [[-1.11, 0, 0], [0, -2.68, -0.55], [0, -0.55, -1.21]]}, {"site": "O2", "mean": -1.73, "tensor": [[-1.15, 0, -0.35], [0, -1.04, 0], [-0.58, 0, -3.01]]}, {"site": "O3", "mean": -1.67, "tensor": [[-2.22, -0.74, 0.47], [-0.71, -1.5, 0.26], [0.48, 0.28, -1.3]]}]}, "measured": ["Measured on SiO2 (α-quartz, P3121): electronic permittivity 2.4.", "Measured on SiO2 (phase not stated): electronic permittivity 2.37.", "Measured on SiO2 (amorphous, fused quartz): refractive index 1.46 (visible).", "Measured on SiO2 (quartz): refractive index 1.544 (at 589 nm, single tabulated index).", "Measured on SiO2 (amorphous): refractive index 1.46 (infrared).", "Measured: size of the birefringence 0.003 (α-tridymite, at 589 nm).", "Measured: size of the birefringence 0.004 (α-tridymite, at 589 nm)."], "ground_state": {"method": "r²SCAN", "program": "dft", "energy_above_hull_meV_per_atom": 9, "magnetic_order": "none"}, "notes_on_the_results": {"notes": ["The remaining notes are on the crystal's structure and ground state.", "The crystal's relaxation began in space group P2_1 with 12 atoms in the primitive cell, and ended within 0.03 Å of the higher symmetry of space group C222_1.", "The crystal lies 9 meV per atom above another structure of this formula, a measured one (COD 9005017) in space group P3_221."]}, "run_times": {"this_property": ["HSE06 single point (12 atoms, 18 k-points): 8 s on 16 vCPUs (AMD EPYC).", "HSE06 DFPT permittivity and Born charges with their ground state (12 atoms, 18 k-points, 32-point k-mesh for the field's response in a reduced basis, 256-point k-mesh for the sum of the electric susceptibility, 18-point k-mesh for the exact exchange in that response): 10 min on 32 vCPUs (AMD EPYC).", "Together these used 5.5 vCPU-hours."]}}